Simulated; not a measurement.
{"formula": "K3Np3HfS8", "space_group": "R-3m", "property": "magnetic ground state among collinear orders", "method": {"name": "r²SCAN+rVV10", "program": "dft", "known_error": "On compounds of Ce, Yb and the actinides in our tests, it told rightly whether a magnet has a net moment or is an antiferromagnet in 29 of 41, and gave moments to 30 of 43 that have no magnetic order."}, "notes": ["The moments are spins alone, and a site's is that within a sphere whose radius is about 0.4 of its atom's shortest bond.", "A label such as S1 counts that element's sites, in the structure's order.", "The values with spin–orbit coupling rest on a further run, with no atom moved and the spins started along c. All the others leave it out. A small change in an actinide's spin doesn't show that the coupling matters little.", "A partly filled 5f shell has several states in r²SCAN, and a calculation can end in one that is up to 0.1 eV per atom above the lowest, with another gap and another ranking of the magnetic orders.", "The moments on neptunium are the spins alone, without the orbital moment, which opposes the spin and is usually as large or larger. The real moments on neptunium, and their order, may be quite different, or they may vanish.", "r²SCAN puts the filled 5f levels of neptunium too high and the empty ones too low, so the real gap may be much wider than r²SCAN's.", "The ground state's two gaps alone don't show whether spin–orbit coupling has inverted the bands.", "With spin–orbit coupling a gap in r²SCAN+rVV10 is usually too narrow, unless the bands are inverted, so it needn't be nearer the real one than the gap without."], "caution": "Some of these results are doubtful; see the notes after them.", "structure": {"cell": {"a": 8.072, "c": 22.042}, "sites": [["K", "9d", 0.5, 0, 0.5], ["Np", "9e", 0.5, 0, 0], ["Hf", "3a", 0, 0, 0], ["S", "6c", 0, 0, 0.2641], ["S", "18h", 0.1539, 0.8461, 0.065]], "relaxed_in": "r²SCAN+rVV10", "starting_structure": "a calculated one from the Alexandria database"}, "values": {"magnetic_order": "ferromagnetic", "kind_of_order_is_decided_in_this_method": false, "net_moment_μB_per_formula_unit": 12.0, "magnetisation_T": 0.34, "site_moments_μB": {"Np": 3.62, "Hf": 0.05, "S1": -0.05}, "with_spin_orbit": {"sizes_of_spin_moments_μB": {"Np": 3.47}, "net_spin_moment_μB_per_formula_unit": 11.63}, "without_it_on_the_same_k_points": {"sizes_of_spin_moments_μB": {"Np": 3.62}, "net_spin_moment_μB_per_formula_unit": 12.0}, "list_of_orders": null}, "ground_state": {"method": "r²SCAN+rVV10", "program": "dft", "energy_above_hull_meV_per_atom": 9}, "notes_on_the_results": {"notes": ["The magnetic order is undecided, since the lowest states are too close to rank with confidence. One of them has opposed spins and no net moment, and the values are for another.", "This is the lowest state found from four collinear starts. With the two compared states relaxed and with the full k-points, the best other state lies 12.8 meV per Np higher. In the rougher runs, an opposed order has a gap in r²SCAN+rVV10 that is 0.26 eV wider than parallel spins'.", "The runs that ranked the magnetic orders may have filled the f orbitals differently, so the energies of the first, rougher runs aren't listed.", "A run with spin–orbit coupling can settle in several states, so it was started both afresh and from the saved density of a run without the coupling. The start from the density gives the values with the coupling, since it ended 155 meV per Np atom below the fresh start, which had no gap, or one under 0.05 eV. These starts can't rule out a still lower state. Each run that read the density was on the DFT code, and its time includes a repeat of the run that saved it."]}}